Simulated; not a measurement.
{"formula": "TlAlGeS3", "space_group": "P2_1/m", "property": "relaxed structure and formation energy", "method": {"name": "r²SCAN", "program": "our DFT code", "known_error": "On compounds other than oxides and halides in our tests, it missed measured formation enthalpies by 0.06 eV per atom and volumes by 1.6% on average. Its competing phases and elements may have used any of our builds. Put on one zero, their energies agreed within 0.13 meV per atom in nine of ten, but about one magnetic run in fifty ended in another state."}, "notes": ["A learned potential took the relaxation's first steps, and DFT finished it. No distortion of lower symmetry was looked for, except any that an order of spins or orbitals brings, so the crystal may be unstable against one.", "The values with spin–orbit coupling rest on a further run, with no atom moved. All the others leave it out. In our tests on six compounds, our DFT code and VASP differed by 0.01 eV per atom on average in the coupling's effect on the formation energy.", "The hull is built from a list of measured and predicted phases of these elements, in the same method. Most of those were relaxed by a learned potential and then loosely by DFT, which in a few left the potential's cell as it was.", "Without spin–orbit coupling, which lowers free atoms of Tl, Pb, Bi and Po, the cohesive energy is too high.", "A label such as S1 counts that element's sites, in the structure's order.", "Our list of phases has no other structure of this formula, so none was compared.", "With spin–orbit coupling a gap in r²SCAN is usually too narrow, so it needn't be nearer the real one than the gap without."], "caution": "Some of these results are doubtful; see the notes after them.", "structure": {"cell": {"a": 8.073, "b": 3.593, "c": 10.081, "beta": 110.19}, "sites": [["Tl", "2e", 0.2228, 0.25, 0.2556], ["Al", "2e", 0.6257, 0.25, 0.1481], ["Ge", "2e", 0.1456, 0.25, 0.5592], ["S", "2e", 0.152, 0.25, 0.7917], ["S", "2e", 0.5937, 0.25, 0.9055], ["S", "2e", 0.6422, 0.25, 0.3962]], "relaxed_in": "r²SCAN", "before_relaxation": {"source": "a calculated one from the Open Quantum Materials Database", "space_group": "P2_1/m", "cell": {"a": 8.167, "b": 3.614, "c": 10.096, "beta": 109.68}, "sites": [["Tl", "2e", 0.2326, 0.25, 0.2596], ["Al", "2e", 0.629, 0.25, 0.1473], ["Ge", "2e", 0.1444, 0.25, 0.5621], ["S", "2e", 0.1518, 0.25, 0.7968], ["S", "2e", 0.5891, 0.25, 0.9028], ["S", "2e", 0.6443, 0.25, 0.3953]]}}, "values": {"formation_energy_eV_per_atom": -0.746, "energy_above_hull_meV_per_atom": 59, "cohesive_energy_eV_per_atom": 3.82, "band_gap_eV": 0.91, "gap_is_direct": false, "least_direct_gap_eV": 1.18, "density_g_per_cm3": 4.84, "volume_Å3_per_atom": 22.87, "magnetic_order": "none", "formation_energy_with_spin_orbit_eV_per_atom": -0.721, "band_gap_with_spin_orbit_eV": 0.71, "least_direct_gap_with_spin_orbit_eV": 1.15, "dimensions_of_bonding": 3, "is_polar": false, "nearest_neighbours_Å": {"Ge–S": 2.33, "Al–S": 2.37, "Tl–S": 3.12}, "neighbours": {"Tl": "5 S (2 at 3.12, 1 at 3.19 and 2 at 3.41 Å), 1 Ge at 3.33 Å and 2 Tl at 3.59 Å [2 more S at 3.75 Å]", "Al": "6 S (1 at 2.37, 2 at 2.45 and 3 at 2.46 Å) [AlS₆ octahedron, angles 86 to 94°]", "Ge": "3 S (1 at 2.33 and 2 at 2.42 Å), 2 Ge at 2.87 Å and 1 Tl at 3.33 Å", "S1": "1 Ge at 2.33 Å, 2 Al at 2.46 Å and 2 Tl at 3.41 Å", "S2": "3 Al (1 at 2.37 and 2 at 2.45 Å) and 2 Tl at 3.12 Å", "S3": "2 Ge at 2.42 Å, 1 Al at 2.46 Å and 1 Tl at 3.19 Å"}, "shortest_distances_of_other_pairs_Å": {"Al–Ge": 3.4, "Al–Al": 3.48, "Tl–Al": 3.77}, "lowest_mixture_of_other_formulas": [{"formula": "Tl3Al7S12", "space_group": "P2_1", "share_of_atoms": 0.458, "formation_energy_eV_per_atom": -1.16, "structure_is_from": "the Materials Project"}, {"formula": "Tl2Ge2S5", "space_group": "C2/c", "share_of_atoms": 0.375, "formation_energy_eV_per_atom": -0.495, "structure_is_from": "the Materials Project"}, {"formula": "TlAlS2", "space_group": "C2/c", "share_of_atoms": 0.083, "formation_energy_eV_per_atom": -1.055, "structure_is_from": "the Materials Project"}, {"formula": "Ge", "share_of_atoms": 0.083}], "energy_above_that_mixture_meV_per_atom": 59}, "notes_on_the_results": {"notes": ["Through its 5 S, Tl shares a face with 1 Al, edges with 2 Tl and 1 Al, and corners with 6 Al and 4 Ge. Through its 6 S, Al shares a face with 1 Tl, edges with 1 Tl, 4 Al and 2 Ge, and corners with 6 Tl. Through its 3 S, Ge shares edges with 2 Al, and corners with 4 Tl and 2 Ge (Ge–S–Ge 96°).", "The formation energy is relative to hcp Tl, fcc Al, diamond Ge and orthorhombic S₈.", "No moments survive from a start with parallel spins.", "The band gap is indirect, from a point near k = (0.5, 0.1, −0.5) to a point near k = (0, 0.48, 0.5). The least direct gap lies at a point near k = (0.41, 0, 0.08). Here k is in the reciprocal axes of the conventional cell.", "Without spin–orbit coupling, a narrow gap in r²SCAN of a compound of Sb, Te, Hg or Tl can be too wide as well as too narrow."]}, "run_times": {"relaxation_and_ground_state": ["The learned potential PET-MAD, first guess at the structure, which DFT may not use (12 atoms): 11 s on 4 vCPUs (Intel Xeon).", "Our DFT code, r²SCAN single point, 2 runs (12 atoms): 11 s (24 k-points) and 12 s (40 k-points, spin-polarised) on 4 vCPUs (Intel Xeon).", "Our DFT code, r²SCAN relaxation, 2 runs (12 atoms): 9 s (144 k-points, 2 steps) and 21 s (40 k-points, 8 steps) on 16 vCPUs (Intel Xeon).", "Our DFT code, r²SCAN single point with band energies (12 atoms, 40 k-points, bands at 85 k-points): 8 s on 16 vCPUs (AMD EPYC).", "Our DFT code, r²SCAN single point with band energies, 4 runs (12 atoms, 40 k-points): from 8 s (bands at 9 k-points) to 32 s (bands at 51 k-points) on 4 vCPUs (Intel Xeon), summing to 74 s.", "Our DFT code, r²SCAN+SOC single point with band energies, 2 runs (12 atoms, 24 k-points): 11 s (bands at 16 k-points) and 12 s (with a search for the band edges over many further k-points) on 16 vCPUs (Intel Xeon).", "Together these used 23 vCPU-minutes."]}}